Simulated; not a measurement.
{"formula": "BaCeCl6", "space_group": "C2/m", "property": "orbital make-up of the electronic states", "method": {"name": "r²SCAN+rVV10, with Löwdin's projections of the states", "program": "our DFT code", "known_error": "In our tests on 61 crystals, our DFT code and VASP agreed within 0.05 eV on a centre and 1 point on a share nine times in ten, but another choice of orbitals often changes a share by 10 to 60% of itself, and typically moves a centre by 0.1 eV, or by 0.3 for an early metal's d and 0.7 for a metal's p."}, "notes": ["Our DFT code projects the states on free atoms' orbitals, made orthogonal by Löwdin's method, and our own script averages over energy, so counts and shares are approximate.", "A shell's centre is the mean energy of the middle 80% of its filled states, over all its element's atoms, and its marks are the means around their 10% and 90% points. Its count includes its share of the bonds, so a formally empty shell has one too.", "Energies are from the valence-band top, and states are counted down to −12 eV, or −17 for Ba 5p, Ce 5d and Cl 3p. A shell may have gaps between its marks, so its centre is a mean and needn't be a level. Weight in a distant band can pull a mark far out, and the centre too.", "The shares of the highest filled and the lowest empty state are means over any states that are degenerate with them. Those within 0.3 eV can differ, since a flatter band nearby can outweigh that state.", "The rest of the states lies in shells that aren't named, such as most elements' outer s, or in no orbital, as between the atoms. Most metals' empty p shells aren't projected on, so their neighbours' counts and shares take in part of that weight.", "The empty d shell of Ba is projected on for the shares, and not for the counts.", "The d shells of Ba and Ce are wide enough to take in part of the neighbours' states, so their weight in the filled states can be too high.", "These states are calculated without spin–orbit coupling, which would split Ba 5p and Ce 4f.", "The remaining notes are on the crystal's structure and ground state.", "The gap of a halide in r²SCAN+rVV10 is typically 25 to 35% too narrow, by our tests."], "caution": "The crystal's structure or ground state is in some doubt; see the notes after the results.", "structure": {"cell": {"a": 8.401, "b": 8.522, "c": 7.255, "beta": 110.8}, "sites": [["Ba", "2a", 0, 0, 0], ["Ce", "2d", 0, 0.5, 0.5], ["Cl", "4i", 0.1868, 0, 0.4754], ["Cl", "8j", 0.099, 0.2964, 0.7936]], "relaxed_in": "r²SCAN+rVV10", "starting_structure": "a calculated one from the Alexandria database"}, "values": {"filled_shells": {"Ba 5p": {"electrons_per_atom": 6.0, "centre_eV": -11.08, "lower_mark_eV": -11.4, "upper_mark_eV": -11.0}, "Ce 5d": {"electrons_per_atom": 2.0, "centre_eV": null, "lower_mark_eV": null, "upper_mark_eV": -1.1}, "Ce 4f": {"electrons_per_atom": 1.0, "centre_eV": -0.83, "lower_mark_eV": -1.6, "upper_mark_eV": -0.3}, "Cl 3p": {"electrons_per_atom": 5.5, "centre_eV": -1.27, "lower_mark_eV": -2.4, "upper_mark_eV": -0.3}}, "shares_within_0.3_eV_of_the_valence_band_top_percent": {"Cl 3p": 96, "Ce 4f": 2, "Ce 5d": 1, "the rest": 1}, "shares_within_0.3_eV_of_the_conduction_band_bottom_percent": {"Ce 4f": 96, "Cl 3p": 3}, "shares_of_the_highest_filled_state_percent": {"Cl 3p": 98, "Ce 4f": 1}, "shares_of_the_lowest_empty_state_percent": {"Ce 4f": 100}}, "ground_state": {"method": "r²SCAN+rVV10", "program": "our DFT code", "energy_above_hull_meV_per_atom": 61, "magnetic_order": "none"}, "notes_on_the_results": {"notes": ["Part of Ce 5d lies far down, among the s bands, which pull its lower mark down to −13.6 eV, and can pull its centre too, which comes out at −3.82 eV, so neither is given as a value.", "The highest energy at which Ba 5p holds most of the states is −10.91 eV, and the next band begins 8.05 eV above that.", "The remaining notes are on the crystal's structure and ground state.", "The crystal's relaxation moved far from the starting structure."]}, "run_times": {"this_property": ["Our DFT code, r²SCAN+rVV10 single point with density of states, 2 runs (8 atoms, 100 k-points, 800-point k-mesh for the density of states): 15 to 37 s each on 16 vCPUs.", "Of these, the runs added for the analysis of the shells (methods run: r²SCAN+rVV10) used 4.0 vCPU-minutes.", "Of these, the runs added for the analysis of the band edges (methods run: r²SCAN+rVV10) used 9.9 vCPU-minutes.", "A calculation may also rest on runs that weren't added for it."]}}